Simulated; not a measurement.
{"material": "amorphous Sb₃₈Te₄₆Se₁₆", "family": "selector and phase-change alloys", "design": {"base": "Te", "second": "Sb", "second_percent": 38, "third": "Se", "third_percent": 16, "fourth": null, "fourth_percent": 0}, "nominal_atomic_percent": {"Sb": 38.0, "Se": 16.0, "Te": 46.0}, "method": "One cell of this glass, which learned potentials quenched from the melt and DFT then relaxed. One cell's values scatter about the glass's. The melts were cooled under a load, which was chosen to bring six trial glasses near their measured densities. So fast a quench leaves more disorder than a real glass has, and the composition may really crystallise or unmix. VASP then calculated the cells in r²SCAN+rVV10 at one k-point, without spin. A cell counts as relaxed if no force is over 0.15 eV/Å. A learned potential proposes how the ions follow a strain or a field, and directions in which it slides are pinned. That can leave one cell's modulus a fifth too high. The moduli are Voigt's averages, an upper bound. Neighbours are counted within 0.4 Å of the sum of their covalent radii but not across four-membered rings, and their means are over the atoms. The mean bond length averages each kind of bond's median. The formation energy is from the elements' crystals and molecules, whose runs had their own cutoff and k-meshes, with no correction. The electrons' responses are plain r²SCAN's. The spectrum is of independent electrons on a finer mesh, with the empty bands raised by HSE06's shift. Tauc's line is fitted where α is 100,000 to 400,000 per cm. The index is at 1550 nm, from that spectrum alone. The index leaves out the defects' absorption, below the Tauc gap or under 0.25 eV in r²SCAN. A nearly gapless cell's index can be a fifth from the others'.", "check_against_measurements": {"summary": "Against measurements on chalcogenide films and glasses, this method's mean error, and its root-mean-square error in a change, were: density 3% low and 4% (32 cases, and 1 with no value); Young's modulus 14% low and 20% (32 cases); index 7% high and 11% (18 cases); dielectric constant κ 4% high and 24% (8 cases, and 2 with no value); Tauc gap 22% low and 29% (27 cases). Over amorphous materials of all sorts, they were 1% high and 2% for 50 bond lengths, and 1% high and 13% for 53 coordination numbers. Between like materials the Tauc gap did no better than predicting no change. There were too few cases to judge dielectric constant κ. No formation energy or thermal conductivity was compared.", "properties": {"density": {"bar": "met", "least_change_taken_as_resolved": "10%"}, "Young's modulus": {"bar": "missed, with an error in a change of 20%, against a bar of 13% and 44% for predicting no change", "least_change_taken_as_resolved": "22%"}, "refractive index": {"bar": "missed, with an error in a change of 11%, against a bar of 3.5% and 22% for predicting no change", "least_change_taken_as_resolved": "13%"}, "mean bond length": {"bar": "missed, with an error in a change of 2.7% among films, against a bar of 2% and 22% for predicting no change", "least_change_taken_as_resolved": "4%"}, "mean coordination number": {"bar": "missed, with an error in a change of 13% (15% among films), against a bar of 10% and 69% for predicting no change", "least_change_taken_as_resolved": "17%"}}, "failed": {"Tauc gap, between like materials": "an error in a change of 29%, against a bar of 9% and 24% for predicting no change"}}, "atoms_in_the_cell": {"Sb": 38, "Se": 16, "Te": 46}, "density_g_per_cm3": 5.656, "youngs_modulus_gpa": 18.241, "mean_coordination": 2.58, "mean_bond_length_angstrom": 2.826, "formation_energy_ev_per_atom": -0.056, "bulk_modulus_gpa": 15.817, "shear_modulus_gpa": 6.974, "failures": [], "structure_from_the_learned_potential": {"cubic_cell_side_angstrom": 14.918, "positions_angstrom": {"Sb": [[7.868, 7.307, 12.891], [9.729, 5.192, 13.746], [9.681, 0.536, 2.928], [10.688, 9.856, 10.804], [3.067, 9.368, 7.556], [13.439, 8.009, 13.276], [3.589, 6.115, 5.218], [13.946, 9.091, 7.457], [7.037, 8.344, 4.798], [5.005, 4.513, 1.432], [14.428, 3.614, 10.791], [5.438, 9.478, 1.149], [11.948, 11.149, 1.37], [9.488, 1.524, 7.025], [7.467, 12.089, 4.957], [5.962, 1.342, 4.255], [4.002, 5.784, 12.33], [10.174, 8.274, 7.164], [3.988, 0.543, 7.57], [5.425, 4.301, 8.672], [10.157, 4.942, 9.386], [9.324, 12.346, 8.015], [5.953, 2.633, 13.243], [13.065, 0.262, 8.682], [0.131, 12.899, 14.508], [12.824, 12.342, 5.109], [13.87, 4.01, 1.332], [1.436, 8.553, 2.237], [2.385, 2.489, 3.696], [12.63, 0.918, 13.496], [1.083, 11.123, 10.72], [3.907, 12.334, 13.704], [14.352, 5.86, 4.973], [9.118, 12.087, 13.355], [1.899, 0.375, 11.742], [6.505, 14.441, 11.071], [13.323, 1.824, 4.873], [0.827, 7.099, 10.252]], "Se": [[4.193, 3.077, 6.724], [0.718, 6.64, 12.935], [4.183, 1.987, 1.812], [1.076, 7.335, 7.252], [7.706, 9.906, 6.771], [12.035, 2.436, 7.449], [3.43, 3.823, 13.867], [13.973, 9.155, 10.36], [2.14, 14.528, 14.424], [8.385, 3.826, 7.782], [13.171, 13.115, 2.54], [7.986, 10.258, 3.092], [9.808, 12.534, 1.003], [6.457, 4.915, 11.852], [8.906, 2.546, 4.287], [4.872, 11.837, 5.147]], "Te": [[2.827, 4.635, 10.011], [6.001, 10.28, 13.425], [0.124, 1.379, 2.387], [3.326, 7.848, 0.262], [7.43, 3.239, 0.711], [11.759, 12.062, 12.299], [4.016, 12.154, 1.766], [8.155, 11.028, 10.308], [1.281, 11.983, 2.263], [3.44, 8.833, 4.248], [4.828, 1.689, 10.385], [8.647, 7.319, 9.426], [12.226, 4.522, 3.604], [1.243, 10.49, 13.567], [9.575, 0.189, 13.825], [0.371, 3.423, 6.15], [14.457, 13.74, 11.5], [11.975, 2.145, 10.997], [5.332, 6.973, 7.356], [7.081, 14.18, 2.668], [5.985, 14.355, 13.853], [10.49, 14.001, 5.286], [4.63, 12.02, 7.757], [10.021, 9.197, 13.527], [10.203, 6.763, 1.155], [13.788, 9.264, 4.382], [7.094, 7.012, 0.686], [3.358, 14.878, 4.656], [13.064, 7.02, 1.019], [11.502, 2.703, 0.488], [6.71, 0.046, 6.832], [11.049, 9.766, 3.745], [8.413, 1.729, 11.818], [1.347, 5.687, 2.798], [0.902, 11.245, 7.428], [0.268, 2.557, 13.273], [12.048, 11.614, 8.181], [3.084, 8.911, 10.433], [11.977, 5.858, 12.129], [3.575, 12.914, 10.707], [12.156, 6.132, 7.718], [5.978, 5.086, 4.073], [14.624, 14.425, 6.12], [0.768, 1.608, 9.11], [9.228, 6.639, 5.138], [9.939, 14.672, 9.415]]}}, "structure_relaxed_by_dft": {"cubic_cell_side_angstrom": 15.114, "positions_angstrom": {"Sb": [[8.04, 7.453, 13.073], [9.895, 5.287, 13.864], [9.633, 0.559, 3.024], [10.916, 10.132, 10.981], [3.157, 9.358, 7.627], [13.605, 8.089, 13.399], [3.734, 5.994, 5.29], [14.279, 9.322, 7.626], [7.331, 8.19, 4.779], [5.169, 4.654, 1.516], [14.529, 3.532, 10.918], [5.576, 9.623, 1.061], [12.061, 11.516, 1.369], [9.323, 1.802, 6.887], [7.877, 11.836, 4.807], [5.672, 1.27, 4.171], [4.096, 5.831, 12.736], [10.544, 8.347, 7.126], [3.848, 0.772, 7.892], [5.47, 4.44, 9.044], [10.486, 5.067, 9.322], [9.408, 12.515, 8.139], [6.003, 2.66, 13.532], [12.742, 0.245, 8.767], [14.946, 13.1, 14.272], [12.758, 12.616, 5.048], [14.196, 3.917, 1.254], [1.583, 8.708, 2.495], [2.264, 2.643, 3.961], [12.702, 0.927, 13.66], [1.188, 11.25, 10.805], [3.84, 12.515, 13.942], [14.788, 5.752, 4.848], [9.175, 12.267, 13.599], [1.933, 0.374, 11.886], [6.412, 14.628, 11.336], [13.393, 1.764, 4.887], [0.879, 7.211, 10.416]], "Se": [[4.382, 3.171, 6.992], [0.692, 6.727, 13.032], [4.169, 2.102, 2.057], [1.271, 7.571, 7.33], [8.034, 9.879, 6.68], [11.879, 2.424, 7.404], [3.442, 3.85, 14.197], [14.186, 9.286, 10.399], [1.926, 14.61, 14.597], [8.544, 4.239, 7.775], [13.148, 13.53, 2.574], [8.262, 10.019, 2.963], [9.744, 12.625, 1.086], [6.518, 4.969, 12.126], [9.17, 2.744, 4.338], [5.245, 11.697, 5.069]], "Te": [[2.87, 4.778, 10.337], [6.019, 10.462, 13.547], [0.175, 1.364, 2.559], [3.266, 8.142, 0.308], [7.529, 3.28, 0.783], [11.769, 12.464, 12.423], [4.001, 12.39, 1.764], [8.314, 11.173, 10.441], [1.45, 11.59, 2.495], [3.737, 8.701, 4.371], [4.799, 1.753, 10.67], [9.07, 7.505, 9.526], [12.58, 4.588, 3.533], [1.194, 10.685, 13.716], [9.622, 0.259, 14.08], [0.181, 3.353, 6.329], [14.693, 13.923, 11.508], [12.013, 2.165, 11.155], [5.39, 6.98, 7.475], [7.033, 14.389, 2.705], [5.888, 14.621, 14.129], [10.369, 14.389, 5.435], [5.316, 12.303, 7.51], [10.135, 9.396, 13.688], [10.53, 6.8, 1.081], [14.146, 9.956, 4.438], [7.22, 7.147, 0.668], [3.28, 15.065, 4.964], [13.331, 6.999, 0.92], [11.724, 2.69, 0.517], [6.459, 14.867, 7.317], [11.396, 9.898, 3.693], [8.409, 1.706, 12.059], [1.604, 5.394, 2.745], [1.105, 11.46, 7.574], [0.173, 2.54, 13.432], [12.141, 11.834, 8.3], [3.145, 9.009, 10.597], [12.138, 5.929, 12.254], [3.527, 13.242, 10.73], [12.574, 6.266, 7.662], [6.157, 5.001, 4.199], [14.579, 14.578, 6.235], [0.634, 1.508, 9.312], [9.626, 6.601, 5.161], [9.888, 14.922, 9.483]]}}, "run_times": ["melt and quench on a learned NEP in LAMMPS, and an anneal on PET-MAD-S 1.6, 6 runs (100 atoms): 879 to 1,259 s each on 4 vCPUs (AMD EPYC).", "r²SCAN+rVV10 relaxation in VASP, 6 runs (100 atoms): 796 to 2,140 s each on 16 vCPUs (AMD EPYC, Intel Xeon).", "a step, with no result, 4 runs: 72 to 13,770 s each on 16 vCPUs (AMD EPYC, Intel Xeon).", "r²SCAN+rVV10 elastic constants in VASP, 6 runs (100 atoms): 845 to 1,363 s each on 16 vCPUs (AMD EPYC, Intel Xeon).", "HSE06 levels in VASP, 4 runs (100 atoms): 188 to 327 s each on 16 vCPUs (AMD EPYC, Intel Xeon).", "r²SCAN optical spectrum in VASP, 4 runs (100 atoms): 685 to 958 s each on 16 vCPUs (AMD EPYC, Intel Xeon)."]}